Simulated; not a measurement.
{"formula": "Ba3ThSe5S2", "space_group": "Imm2", "property": "point defect", "of": {"defect": "S vacancy"}, "method": {"name": "r²SCAN+rVV10 supercell at one k-point, searched from several starting structures in PBEsol, corrected for its size, and set against HSE06's band edges", "program": "VASP 6.6.1, with our DFT code for the band edges and the permittivity, and pydefect 0.10.1 for the correction", "known_error": "Seven anion vacancies' levels were 0.6 eV from measured ones on average; formation energies were 0.5 eV off for Schottky and Frenkel pairs, nearly all in halides, and a like calculation of neutral oxygen vacancies was 0.8 eV off."}, "notes": ["Charges from +2 to −4 were calculated, in a supercell of 55 atoms whose images lie 11.7 Å apart. There, at one mean-value k-point, away from Γ, VASP relaxed twelve defect structures with PBEsol, and then, with r²SCAN+rVV10, the best at each charge that the defect held. A relaxation stops, often at its first step in the second functional, once it is predicted to gain under 4 meV more in the first or 8 meV in the second, and that gain is counted. One that runs out of steps may have up to 50 meV left. The size correction (after Kumagai and Oba) uses a static permittivity of 10.3 to 13.3 by axis.", "The remaining notes are on the crystal's structure and ground state.", "The gap in r²SCAN+rVV10 is typically 20 to 30% too narrow, by our tests."], "caution": "Some of these results are doubtful; see the notes after them.", "values": {"stable_charges": null, "transition_levels": null, "formation_energy_with_fermi_level_at_valence_band_top_eV": null, "formation_energy_with_fermi_level_in_mid_gap_eV": null}, "structure": {"cell": {"a": 5.818, "b": 12.45, "c": 9.342}, "sites": [["Ba", "2a", 0, 0, 0], ["Ba", "4d", 0, 0.2625, 0.2986], ["Th", "2b", 0, 0.5, 0.92], ["Se", "2a", 0, 0, 0.3603], ["Se", "4d", 0, 0.2652, 0.9537], ["Se", "4d", 0, 0.4046, 0.6177], ["S", "4c", 0.3196, 0, 0.7088]], "relaxed_in": "r²SCAN+rVV10", "starting_structure": "a calculated one, made by putting other elements into a structure from the Materials Project or the Crystallography Open Database and relaxing it with the learned potential PET-OMat"}, "ground_state": {"method": "r²SCAN+rVV10", "program": "our DFT code", "energy_above_hull_meV_per_atom": 33, "magnetic_order": "none"}, "notes_on_the_results": {"notes": ["The band edges are HSE06's, by our DFT code, 2.5 eV apart. Aligned by the mean electrostatic potential, HSE06's valence-band top lies 0.29 eV below r²SCAN+rVV10's, and its conduction-band bottom 0.39 eV above r²SCAN+rVV10's, whose gap is 1.80 eV with the supercell's settings. These values leave out spin–orbit coupling, which narrows the ground state's gap by 0.05 eV. Unless it is said below, a deep level stays put while those edges move, so its depth changes by that edge's shift.", "The defect's levels aren't settled, since at a charge of −4 the whole cell rearranged. Started from the same rearrangement, the perfect supercell gains nothing that matters in PBEsol, so the rearrangement is the defect's own, and reaches too far for this cell.", "The study goes on without counting those runs of the defect, so none of the numbers below is settled. That leaves no calculated state at a charge of −4, though one there may be stable. It may lie far lower, so any formation energy below may be far too high, and any charge beyond those that were calculated is a guess. As the Fermi level rises through the gap, the defect's charge goes from 0 to −2, then −3. (0/−2) lies 1.52 eV above the valence-band top and 0.97 eV below the conduction-band bottom. It takes more than one electron at once (negative U), and there the charge −1 lies 0.17 eV higher. (−2/−3) lies 1.75 eV above the valence-band top and 0.74 eV below the conduction-band bottom.", "At a charge of 0, its nearest S (at first 2.10 Å away) moves about 0.95 Å inwards. At a charge of −2, its nearest S (at first 2.10 Å away) moves about 0.65 Å inwards. At a charge of −3, with one unpaired electron and 87% of the atoms' spin on two Se, its nearest S (at first 2.10 Å away) moves about 0.6 Å inwards.", "Formation energy, not settled: 0.44 eV with the Fermi level in mid-gap (0.44 eV at the valence-band top and −2.23 eV at the conduction-band bottom), under the conditions of growth that favour the defect most, with a chemical potential, counted from the element at 0 K, of −0.47 eV for S, in equilibrium with solid BaSe from the Materials Project, solid BaSe₃ from the Materials Project, solid BaTh₂S₅ from the Materials Project and solid Ba₃ThSe₇ from the Materials Project. Where the energy is below zero, the defect would form until it had moved the Fermi level. These energies put the crystal 33 meV per atom above its competing phases of other formulas, so it is taken as level with them, which narrows the chemical potentials' range or fixes them.", "At a charge of −2 the defect can capture a hole from the valence-band top, which frees 1.35 eV. Its luminescence isn't settled, since its levels aren't, so these numbers are only for information. The atoms then move, by 6.0 amu^½ Å in mass-weighted distance, and give 0.57 eV to phonons, so the emission peaks at 0.78 eV. Of that relaxation, 0.03 eV is the correction for the cell's size, mostly for the ions' polarisation beyond it. The motion and its forces are only those within the cell. By the forces that set off that motion, the phonons' mean energy is 13 meV, and so the Huang–Rhys factor is 44. That makes the band 0.20 eV wide at half its height in the cold, and 0.41 eV at 300 K. The two states' parabolas cross 0.27 eV up, which is the classical barrier to capture without light. Any error in HSE06's gap passes into these energies. This capture is at the level (−1/−2), 1.35 eV above the valence-band top and 1.14 eV below the conduction-band bottom. That isn't among the levels above, since the state at a charge of −1 misses being stable by 0.17 eV where it comes nearest. In that state, with one unpaired electron and 87% of the atoms' spin on two Se, its nearest S (at first 2.10 Å away) moves about 0.75 Å inwards.", "These further numbers aren't settled. A state at a charge of −4 isn't counted, since the whole cell rearranged. If it is counted, then by r²SCAN+rVV10's own states, at +1, 0, −1, −2, −3 and −4, (−2/−4) lies 0.82 eV below the conduction-band bottom."]}, "run_times": {"this_property": ["Our DFT code, r²SCAN single point, 2 runs (11 atoms): 14 s (32 k-points) and 29 s (135 k-points) on 4 vCPUs (Intel Xeon).", "Our DFT code, r²SCAN single point with band energies, 4 runs (11 atoms): from 14 s (32 k-points, bands at 17 k-points) to 38 s (32 k-points, bands at 57 k-points) on 4 vCPUs, summing to 93 s.", "Our DFT code, HSE06 single point with band energies (11 atoms, 32 k-points, bands at 2 k-points): 1.9 min on 16 vCPUs (Intel Xeon).", "Our DFT code, r²SCAN DFPT Γ-point phonons, permittivity and Born charges with their ground state (11 atoms, 45 k-points, further k-points of its own for the field's response): 35 s on 16 vCPUs (AMD EPYC).", "pydefect, finite-size charge corrections, 18 runs: 2 s each on 4 vCPUs (Intel Xeon), summing to 36 s.", "Its runs, timed or not, include those on the perfect crystal, and any on an element, but not those behind its hull of competing phases."]}}